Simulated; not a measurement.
{"formula": "CaTaWO6", "space_group": "P4_2nm", "property": "Bader charges", "method": {"name": "r²SCAN+U (U = 3 eV on W), with Bader's analysis of the density", "program": "our DFT code", "known_error": "In our tests on over 100 crystals, our DFT code's and VASP's mean charges of an element differed by 0.01 e in the median, and by about 0.3 e at most, in perchlorates, where our DFT code's match a calculation with all the electrons."}, "notes": ["A Bader charge is not an oxidation state: in a salt it's usually smaller, and in an alloy it also counts how the atoms share the space.", "Our own script averages the atoms' charges, and gives any maximum of the density on a bond between two like atoms of a non-metal or metalloid to those atoms.", "The values leave out spin–orbit coupling.", "The remaining notes are on the crystal's structure and ground state.", "The gap in r²SCAN+U may be too narrow, but a U on Mo or W can also open a gap in a crystal that is really a metal.", "The magnetic orders were compared without spin–orbit coupling, which is strong on W, and can change which is lowest.", "r²SCAN+U can choose the wrong magnetic order, or give one to a crystal that really has none.", "A U can give moments to a compound with one d electron that really has none, as it does the metal SrVO₃, and VO₂, whose ions really pair."], "caution": "The crystal's structure or ground state is in some doubt; see the notes after the results.", "structure": {"cell": {"a": 4.826, "c": 9.645}, "sites": [["Ca", "2a", 0, 0, 0], ["Ta", "2a", 0, 0, 0.3391], ["W", "2a", 0, 0, 0.6684], ["O", "4c", 0.1754, 0.1754, 0.5031], ["O", "4c", 0.2176, 0.2176, 0.8145], ["O", "4c", 0.2226, 0.2226, 0.1936]], "relaxed_in": "r²SCAN+U (U = 3 eV on W)", "starting_structure": "a calculated one from the Alexandria database"}, "values": {"mean_charges_e": {"Ca": 1.62, "Ta": 3.02, "W": 2.91, "O": -1.26}, "mean_basin_volumes_Å3": {"Ca": 11.3, "Ta": 9.2, "W": 9.9, "O": 13.6}}, "ground_state": {"method": "r²SCAN+U", "program": "our DFT code", "energy_above_hull_meV_per_atom": 93, "magnetic_order": "ferromagnetic"}, "notes_on_the_results": {"notes": ["The remaining notes are on the crystal's structure and ground state.", "The lowest calculated mixture of competing phases rests on the fitted energy of W, with which that metal's compounds are usually off by 0.1 eV for each of its atoms, and seldom by over 0.3. Alloys and other metal-rich compounds of W are left out in r²SCAN+U, and one of them might lower the mixture."]}, "run_times": {"this_property": ["Our DFT code, r²SCAN+U single point with Bader charges (18 atoms, 256 k-points, spin-polarised): 30 s on 16 vCPUs (AMD EPYC)."]}}